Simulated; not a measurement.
{"formula": "InAsSe3", "space_group": "Cmc2_1", "property": "quasiparticle band gap", "method": {"name": "G₀W₀ from r²SCAN, without phonons or spin–orbit coupling, but for the values that name the coupling", "program": "dft", "known_error": "In our tests on 16 semiconductors with heavy atoms, none an oxide, G₀W₀ from r²SCAN missed the measured band gap by 0.2 eV on average without spin–orbit coupling, and by 0.13 with it."}, "notes": ["For the gap with spin–orbit coupling, each band edge is moved as the coupling moves it in r²SCAN.", "The DFT code gives the quasiparticle levels, and our own scripts extrapolate them in plane waves and k-points and interpolate them onto a denser mesh of k-points.", "Coordinates of k are in the reciprocal axes of the conventional cell."], "caution": "The crystal's structure or ground state is in some doubt; see the notes after the results.", "structure": {"cell": {"a": 3.855, "b": 19.414, "c": 6.598}, "sites": [["In", "4a", 0, 0.162, 0], ["As", "4a", 0, 0.3522, 0.0001], ["Se", "4a", 0, 0.0791, 0.3424], ["Se", "4a", 0, 0.2502, 0.6535], ["Se", "4a", 0, 0.4164, 0.3236]], "relaxed_in": "r²SCAN+rVV10", "starting_structure": "a calculated one from the Alexandria database"}, "values": {"band_gap_eV": 1.3, "gap_type": "indirect", "valence_top_at": "near k = (0.2, 1, 0)", "conduction_bottom_at": "near k = (0, 0.33, 0)", "least_direct_gap_eV": 1.8, "least_direct_gap_at": "near k = (0, 0.33, 0)", "numerical_error_eV": 0.06, "quasiparticle_weight_at_valence_top": 0.76, "quasiparticle_weight_at_conduction_bottom": 0.77, "gap_between_the_same_states_in_r²SCAN_eV": 0.96, "gap_between_the_same_states_with_bare_exchange_eV": 5.3, "band_gap_with_spin_orbit_eV": 1.21, "least_direct_gap_with_spin_orbit_eV": 1.67}, "ground_state": {"method": "r²SCAN+rVV10", "program": "dft", "energy_above_hull_meV_per_atom": 4, "band_gap_eV": 0.95, "magnetic_order": "none"}, "notes_on_the_results": {"notes": ["G₀W₀ starts from r²SCAN without rVV10, whose gap on this structure is 0.96 eV.", "On 36 k-points, with the screening and the empty bands cut off at 100 eV, G₀W₀'s gap is an unconverged 1.23 eV. Extrapolating the mesh, from 15 and 36 points, changes that by +0.02 eV. Extrapolating the basis, by runs with harder PAW files and cutoffs of up to 260 eV on a coarser mesh, and by a remainder that is fitted to higher cutoffs in small cells, changes it by +0.04 eV. An edge lies between the mesh's points, where the correction is interpolated. The numerical error is about ±0.06 eV, mostly from the basis.", "The remaining notes are on the crystal's structure and ground state.", "The crystal's relaxation moved far from the starting structure."]}, "run_times": {"this_property": ["G₀W₀@r²SCAN quasiparticle energies with their ground state, 4 runs (10 atoms): from 14 s (4 k-points, 637 bands, 100 eV screening cutoff) to 55 s (15 k-points, 637 bands, 100 eV screening cutoff) on 4 vCPUs (AMD EPYC), summing to 2.1 min.", "G₀W₀@r²SCAN quasiparticle energies with their ground state, 2 runs (10 atoms): 28 s (4 k-points, 2,434 bands, 260 eV screening cutoff) and 39 s (36 k-points, 637 bands, 100 eV screening cutoff) on 16 vCPUs.", "r²SCAN+rVV10 single point with band energies, 2 runs (10 atoms, 36 k-points): 9 s (bands at 4 k-points) and 20 s (bands at 13 k-points) on 4 vCPUs.", "r²SCAN single point, 2 runs (10 atoms): 11 s (36 k-points) and 25 s (144 k-points) on 4 vCPUs (AMD EPYC).", "r²SCAN single point with band energies, 4 runs (10 atoms, 36 k-points): from 8 s (bands at 4 k-points) to 18 s (bands at 66 k-points) on 4 vCPUs (AMD EPYC), summing to 50 s.", "r²SCAN+SOC single point with band energies (10 atoms, 36 k-points, with a search for the band edges over many further k-points): 24 s on 16 vCPUs (AMD EPYC).", "Together these used 41 vCPU-minutes."]}}